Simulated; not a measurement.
{"series": "Core levels after a step on hydroxylated monoclinic HfO₂(-111), with 2.3 terminal OH and 2.3 bridging OH per nm²: first M(C₅H₅)(NMe₂)₃ binds at O–H and loses NMe₂ as HNMe₂; and in this step H₂O replaces the grafted group's NMe₂ with OH, releasing HNMe₂", "what_changes": "the central atom M", "about": "These values are gathered from the members' own records, and the series may have further members that aren't given here. A pair of members is compared in the methods that have both. The methods disagree on it if two put it in opposite orders, each by more than any stated margin, and it's otherwise too close to tell if one is within that margin. Signs are counted likewise. A percentage is null where the mean size is within the margin. Agreement between methods doesn't show that they're right.", "quantities": [{"quantity": "O 1s binding energy from the clean face's vacuum level, in eV", "methods_and_checks": ["Plane-wave PAW DFT in VASP 6.6.1, as the difference of total energies with and without a core hole, corrected on a surface for the hole's periodic images. Each functional takes the same structure, which r²SCAN+rVV10 in our DFT code relaxed, mostly from a learned potential's proposal. Each element's binding energies are tied to one measured line, so the functionals' agreement on their size shows little, and it's their changes between members that test them. The runs have a frozen core, and on our test molecules r²SCAN's 2p shifts of Al, Si, P and S were on average 6 to 7% larger than all-electron PySCF's, by up to 0.6 eV, and some metals' were off by as large a share or more. A small shift whose initial- and final-state parts nearly cancel can be off by a larger one. A member with unlike atoms of an element gives the sort that its note names. Unless the quantity names an element, that atom can be of another element from one member to the next, as the one that binds comes first. Outside metals each face has its own zero, its vacuum level, so a change of binding energy between faces includes that of their potentials, and spectra wouldn't show it as it stands. Members can differ in their site and coverage, and their own records have the known errors."], "members": [{"member": "Hf", "note": "1s of O in C7H12HfNO, bonded to H and Hf, and to Hf of the surface; its sort is unchecked against measurements", "r²SCAN": 537.31, "HSE06": 537.31, "PBEsol": 537.3}, {"member": "Zr", "note": "1s of O in C7H12NOZr, bonded to H and Zr, and to Hf of the surface; its sort is unchecked against measurements", "r²SCAN": 537.18, "HSE06": 537.19, "PBEsol": 537.18}], "agreement": {"margin": 0.1, "all methods": {"on_each_member's_sign": {"agree": 2, "disagree": 0}, "on_each_pair's_order": {"agree": 1, "disagree": 0}}, "HSE06 against r²SCAN": {"on_each_member's_sign": {"agree": 2, "disagree": 0}, "on_each_pair's_order": {"agree": 1, "disagree": 0}, "mean_difference": 0.005, "mean_absolute_difference_as_percent_of_the_mean_size": 0.0, "mean_absolute_difference_in_changes_between_members_as_percent_of_their_mean_size": 7.7}, "PBEsol against r²SCAN": {"on_each_member's_sign": {"agree": 2, "disagree": 0}, "on_each_pair's_order": {"agree": 1, "disagree": 0}, "mean_difference": -0.005, "mean_absolute_difference_as_percent_of_the_mean_size": 0.0, "mean_absolute_difference_in_changes_between_members_as_percent_of_their_mean_size": 7.7}}}, {"quantity": "N 1s binding energy from the clean face's vacuum level, in eV", "methods_and_checks": ["Plane-wave PAW DFT in VASP 6.6.1, as the difference of total energies with and without a core hole, corrected on a surface for the hole's periodic images. Each functional takes the same structure, which r²SCAN+rVV10 in our DFT code relaxed, mostly from a learned potential's proposal. Each element's binding energies are tied to one measured line, so the functionals' agreement on their size shows little, and it's their changes between members that test them. The runs have a frozen core, and on our test molecules r²SCAN's 2p shifts of Al, Si, P and S were on average 6 to 7% larger than all-electron PySCF's, by up to 0.6 eV, and some metals' were off by as large a share or more. A small shift whose initial- and final-state parts nearly cancel can be off by a larger one. A member with unlike atoms of an element gives the sort that its note names. Unless the quantity names an element, that atom can be of another element from one member to the next, as the one that binds comes first. Outside metals each face has its own zero, its vacuum level, so a change of binding energy between faces includes that of their potentials, and spectra wouldn't show it as it stands. Members can differ in their site and coverage, and their own records have the known errors."], "members": [{"member": "Hf", "note": "1s of N in C7H12HfNO, bonded to 2 C and Hf, and to Hf of the surface; its sort is unchecked against measurements", "r²SCAN": 403.12, "HSE06": 403.2, "PBEsol": 403.27}, {"member": "Zr", "note": "1s of N in C7H12NOZr, bonded to 2 C and Zr, and to Hf of the surface; its sort is unchecked against measurements", "r²SCAN": 403.08, "HSE06": 403.17, "PBEsol": 403.23}], "agreement": {"margin": 0.1, "all methods": {"on_each_member's_sign": {"agree": 2, "disagree": 0}, "on_each_pair's_order": {"agree": 0, "disagree": 0, "too_close_to_tell": 1}}, "HSE06 against r²SCAN": {"on_each_member's_sign": {"agree": 2, "disagree": 0}, "on_each_pair's_order": {"agree": 0, "disagree": 0, "too_close_to_tell": 1}, "mean_difference": 0.085, "mean_absolute_difference_as_percent_of_the_mean_size": 0.0, "mean_absolute_difference_in_changes_between_members_as_percent_of_their_mean_size": null}, "PBEsol against r²SCAN": {"on_each_member's_sign": {"agree": 2, "disagree": 0}, "on_each_pair's_order": {"agree": 0, "disagree": 0, "too_close_to_tell": 1}, "mean_difference": 0.15, "mean_absolute_difference_as_percent_of_the_mean_size": 0.0, "mean_absolute_difference_in_changes_between_members_as_percent_of_their_mean_size": null}}}, {"quantity": "C 1s binding energy from the clean face's vacuum level, in eV", "methods_and_checks": ["Plane-wave PAW DFT in VASP 6.6.1, as the difference of total energies with and without a core hole, corrected on a surface for the hole's periodic images. Each functional takes the same structure, which r²SCAN+rVV10 in our DFT code relaxed, mostly from a learned potential's proposal. Each element's binding energies are tied to one measured line, so the functionals' agreement on their size shows little, and it's their changes between members that test them. The runs have a frozen core, and on our test molecules r²SCAN's 2p shifts of Al, Si, P and S were on average 6 to 7% larger than all-electron PySCF's, by up to 0.6 eV, and some metals' were off by as large a share or more. A small shift whose initial- and final-state parts nearly cancel can be off by a larger one. A member with unlike atoms of an element gives the sort that its note names. Unless the quantity names an element, that atom can be of another element from one member to the next, as the one that binds comes first. Outside metals each face has its own zero, its vacuum level, so a change of binding energy between faces includes that of their potentials, and spectra wouldn't show it as it stands. Members can differ in their site and coverage, and their own records have the known errors."], "members": [{"member": "Hf", "note": "1s of C in C7H12HfNO, bonded to 3 H and N; its sort is unchecked against measurements", "r²SCAN": 290.16, "HSE06": 290.2, "PBEsol": 290.1}, {"member": "Zr", "note": "1s of C in C7H12NOZr, bonded to 3 H and N; its sort is unchecked against measurements", "r²SCAN": 290.36, "HSE06": 290.41, "PBEsol": 290.29}], "agreement": {"margin": 0.1, "all methods": {"on_each_member's_sign": {"agree": 2, "disagree": 0}, "on_each_pair's_order": {"agree": 1, "disagree": 0}}, "HSE06 against r²SCAN": {"on_each_member's_sign": {"agree": 2, "disagree": 0}, "on_each_pair's_order": {"agree": 1, "disagree": 0}, "mean_difference": 0.045, "mean_absolute_difference_as_percent_of_the_mean_size": 0.0, "mean_absolute_difference_in_changes_between_members_as_percent_of_their_mean_size": 5.0}, "PBEsol against r²SCAN": {"on_each_member's_sign": {"agree": 2, "disagree": 0}, "on_each_pair's_order": {"agree": 1, "disagree": 0}, "mean_difference": -0.065, "mean_absolute_difference_as_percent_of_the_mean_size": 0.0, "mean_absolute_difference_in_changes_between_members_as_percent_of_their_mean_size": 5.0}}}, {"quantity": "shift from the substrate's own line, of a surface atom that the species has changed, in eV", "methods_and_checks": ["Plane-wave PAW DFT in VASP 6.6.1, as the difference of total energies with and without a core hole, corrected on a surface for the hole's periodic images. Each functional takes the same structure, which r²SCAN+rVV10 in our DFT code relaxed, mostly from a learned potential's proposal. Each element's binding energies are tied to one measured line, so the functionals' agreement on their size shows little, and it's their changes between members that test them. The runs have a frozen core, and on our test molecules r²SCAN's 2p shifts of Al, Si, P and S were on average 6 to 7% larger than all-electron PySCF's, by up to 0.6 eV, and some metals' were off by as large a share or more. A small shift whose initial- and final-state parts nearly cancel can be off by a larger one. A member with unlike atoms of an element gives the sort that its note names. Unless the quantity names an element, that atom can be of another element from one member to the next, as the one that binds comes first. Outside metals each face has its own zero, its vacuum level, so a change of binding energy between faces includes that of their potentials, and spectra wouldn't show it as it stands. Members can differ in their site and coverage, and their own records have the known errors."], "members": [{"member": "Hf", "note": "4f7/2 of surface Hf bonded to 6 O, and to O of the species; its sort is unchecked against measurements", "r²SCAN": 0.17, "HSE06": 0.18, "PBEsol": 0.16}, {"member": "Zr", "note": "4f7/2 of surface Hf bonded to 6 O, and to O of the species; its sort is unchecked against measurements", "r²SCAN": 0.16, "HSE06": 0.17, "PBEsol": 0.15}], "agreement": {"margin": 0.1, "all methods": {"on_each_member's_sign": {"agree": 2, "disagree": 0}, "on_each_pair's_order": {"agree": 0, "disagree": 0, "too_close_to_tell": 1}}, "HSE06 against r²SCAN": {"on_each_member's_sign": {"agree": 2, "disagree": 0}, "on_each_pair's_order": {"agree": 0, "disagree": 0, "too_close_to_tell": 1}, "mean_difference": 0.01, "mean_absolute_difference_as_percent_of_the_mean_size": 6.1, "mean_absolute_difference_in_changes_between_members_as_percent_of_their_mean_size": null}, "PBEsol against r²SCAN": {"on_each_member's_sign": {"agree": 2, "disagree": 0}, "on_each_pair's_order": {"agree": 0, "disagree": 0, "too_close_to_tell": 1}, "mean_difference": -0.01, "mean_absolute_difference_as_percent_of_the_mean_size": 6.1, "mean_absolute_difference_in_changes_between_members_as_percent_of_their_mean_size": null}}}]}